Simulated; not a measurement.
{"formula": "Hf3FeSi3", "space_group": "C2/m", "property": "magnetic ground state among collinear orders", "method": {"name": "r²SCAN", "program": "dft", "known_error": "On metals of V to Ni other than oxides and halides in our tests, it told rightly whether a magnet has a net moment or is an antiferromagnet in 82 of 96, made strong magnets' net moments 14% too large on average, and gave moments to 13 of 22 that have no magnetic order. Its competing phases and elements may have used any of our builds. Put on one zero, their energies agreed within 0.13 meV per atom in nine of ten, but about one magnetic run in fifty ended in another state."}, "notes": ["The moments are spins alone, and a site's is that within a sphere whose radius is about 0.4 of its atom's shortest bond.", "A label such as Hf1 counts that element's sites, in the structure's order.", "The values with spin–orbit coupling rest on a further run, with no atom moved and the spins started along c. All the others leave it out.", "r²SCAN puts the magnetic metals Cr, Fe and Co too low in energy beside many of their compounds, so one that has been made can seem unstable, most of all where that element is among its competing phases.", "Plain r²SCAN's moments in the antiferromagnetic metals that we tested were about right where the measured ones are large, but 1 to 2 μB too high where those are about 2 μB or less. Plain r²SCAN also gives moments, small or large, to many metals that have no magnetic order."], "caution": "Some of these results are doubtful; see the notes after them.", "structure": {"cell": {"a": 9.793, "b": 3.828, "c": 12.762, "beta": 110.49}, "sites": [["Hf", "4i", 0.0248, 0, 0.3791], ["Hf", "4i", 0.1055, 0, 0.9193], ["Hf", "4i", 0.2464, 0, 0.2256], ["Fe", "4i", 0.2616, 0, 0.59], ["Si", "4i", 0.3659, 0, 0.4514], ["Si", "4i", 0.3843, 0, 0.9254], ["Si", "4i", 0.4605, 0, 0.7631]], "relaxed_in": "r²SCAN", "starting_structure": "a calculated one from the Alexandria database"}, "values": {"magnetic_order": "antiferromagnetic", "kind_of_order_is_decided_in_this_method": true, "net_moment_μB_per_formula_unit": 0.0, "site_moments_μB": {"Hf1": [0.04, -0.04], "Fe": [1.46, -1.46]}, "with_spin_orbit": {"sizes_of_spin_moments_μB": {"Fe": 1.44}}, "without_it_on_the_same_k_points": {"sizes_of_spin_moments_μB": {"Fe": 1.45}}, "list_of_orders": [{"order": "the ground state's order (spins opposed in half of the Fe–Fe pairs at 2.87 Å, all at 4.78 Å and none at 9.89 Å)", "energy_meV_per_magnetic_atom": -19.4}, {"order": "spins opposed in half of the Fe–Fe pairs at 2.87 Å, all at 4.78 Å and all at 9.89 Å (1.1 μB on Fe)", "energy_meV_per_magnetic_atom": -17.6}, {"order": "spins opposed in all of the Fe–Fe pairs at 2.87 Å, all at 4.78 Å and all at 9.89 Å (1.0 μB on Fe)", "energy_meV_per_magnetic_atom": -15.6}, {"order": "spins opposed in all of the Fe–Fe pairs at 2.87 Å, all at 4.78 Å and none at 9.89 Å (0.9 μB on Fe)", "energy_meV_per_magnetic_atom": -12.9}, {"order": "parallel spins (0.2 μB on Fe)", "energy_meV_per_magnetic_atom": 0}]}, "ground_state": {"method": "r²SCAN", "program": "dft", "energy_above_hull_meV_per_atom": 8}, "notes_on_the_results": {"notes": ["By their coarse meshes of k-points, the list's energies can be several meV off.", "Spins are opposed in half of the Fe–Fe pairs at 2.94 Å and in all at 3.83 Å. The spins form (110) layers 1.7 to 1.8 Å apart, two up and two down.", "This is the lowest state found from 19 collinear starts. The list's distances and energies, per Fe, are from rougher runs with fewer k-points, on the structure relaxed from parallel spins. With the two compared states relaxed and with the full k-points, this state lies 35 meV per Fe below parallel spins. The list leaves out further states, from −11.7 up."]}}